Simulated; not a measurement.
{"formula": "YbPdIn4", "space_group": "Cmcm", "property": "orbital make-up of the electronic states", "method": {"name": "r²SCAN, with Löwdin's projections of the states", "program": "our DFT code", "known_error": "In our tests on 61 crystals, our DFT code and VASP agreed within 0.05 eV on a centre and 1 point on a share nine times in ten, but another choice of orbitals often changes a share by 10 to 60% of itself, and typically moves a centre by 0.1 eV, or by 0.3 for an early metal's d and 0.7 for a metal's p."}, "notes": ["Our DFT code projects the states on free atoms' orbitals, made orthogonal by Löwdin's method, and our own script averages over energy, so counts and shares are approximate.", "A shell's centre is the mean energy of the middle 80% of its filled states, over all its element's atoms, and its marks are the means around their 10% and 90% points. Its count includes its share of the bonds, so a formally empty shell has one too.", "Energies are from the Fermi level, and states are counted down to −12 eV, or −17 for Yb 5d, In 5s and In 5p. A shell may have gaps between its marks, so its centre is a mean and needn't be a level. Weight in a distant band can pull a mark far out, and the centre too.", "Densities of states are of both spins, and are converged to about 5%, except beside narrow peaks and in dips. Those at the Fermi level are averaged over about 0.1 eV, so beside a steep edge they take in its tail.", "The rest of the states lies in shells that aren't named, such as most elements' outer s, or in no orbital, as between the atoms. Most metals' empty p shells aren't projected on, so their neighbours' counts and shares take in part of that weight.", "The d shell of Yb is wide enough to take in part of the neighbours' states, so its weight in the filled states and at the Fermi level can be too high.", "These states are calculated without spin–orbit coupling, which would split In 5p and Yb 4f.", "The remaining notes are on the crystal's structure and ground state.", "r²SCAN binds trivalent Yb too weakly, by about 0.6 eV for each Yb atom beyond its usual error, and divalent YbCl₂ by 0.4, in our tests against measurement. It also puts Yb's filled 4f levels too high, which narrows the gap of a compound of divalent Yb or closes it."], "caution": "The crystal's structure or ground state is in some doubt; see the notes after the results.", "structure": {"cell": {"a": 4.457, "b": 16.628, "c": 7.51}, "sites": [["Yb", "4c", 0, 0.3729, 0.25], ["Pd", "4c", 0, 0.7265, 0.25], ["In", "4a", 0, 0, 0], ["In", "4c", 0, 0.5647, 0.25], ["In", "8f", 0, 0.1821, 0.0481]], "relaxed_in": "r²SCAN", "starting_structure": "a calculated one from the Materials Project"}, "values": {"filled_shells": {"Yb 5d": {"electrons_per_atom": 1.8, "centre_eV": -3.17, "lower_mark_eV": -7.5, "upper_mark_eV": -0.5}, "Yb 4f": {"electrons_per_atom": 13.8, "centre_eV": -0.33, "lower_mark_eV": -0.4, "upper_mark_eV": -0.3}, "Pd 4d": {"electrons_per_atom": 9.3, "centre_eV": -3.49, "lower_mark_eV": -4.7, "upper_mark_eV": -2.2}, "In 5s": {"electrons_per_atom": 1.0, "centre_eV": -5.63, "lower_mark_eV": -8.7, "upper_mark_eV": -1.7}, "In 5p": {"electrons_per_atom": 2.0, "centre_eV": -3.13, "lower_mark_eV": -7.3, "upper_mark_eV": -0.6}}, "states_at_the_fermi_level_per_eV_per_atom": 0.46, "mean_states_per_eV_per_atom_in_ranges_from_the_fermi_level": {"−1.5 to 0 eV": 1.96, "−0.3 to 0 eV": 2.32, "0 to 0.3 eV": 0.35, "0 to 1.5 eV": 0.34}, "shares_at_the_fermi_level_percent": {"In 5p": 37, "Yb 4f": 33, "Yb 5d": 13, "In 5s": 9, "Pd 4d": 5, "the rest": 3}, "states_at_the_fermi_level_per_eV_per_atom_of_its_element": {"Yb 5d": 0.36, "Yb 4f": 0.92, "Pd 4d": 0.15, "In 5s": 0.059, "In 5p": 0.25}}, "ground_state": {"method": "r²SCAN", "program": "our DFT code", "energy_above_hull_meV_per_atom": 16, "magnetic_order": "none"}, "notes_on_the_results": {"notes": ["Within 1.5 eV of the Fermi level the density of states, per eV and atom and averaged over about 0.1 eV, is highest (10.60) at −0.35 eV. It stays above half of that from −0.42 to −0.23 eV. Within 1.5 eV of the Fermi level it is lowest (0.26) at +0.50 eV.", "The remaining notes are on the crystal's structure and ground state.", "Spin–orbit coupling takes the ground state's density of states at the Fermi level from 0.46 to 0.81 per eV per atom. So large a change may come from a sharp peak, and is then unreliable."]}, "run_times": {"this_property": ["Our DFT code, r²SCAN single point with density of states (12 atoms, 320 k-points, 2,025-point k-mesh for the density of states): 64 s on 16 vCPUs (AMD EPYC)."]}}